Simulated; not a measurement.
{"property": "capture of carriers at a defect's level", "host": "diamond", "formula": "C", "space_group": "Fd-3m", "defect": "N on a site of C next to N on a site of C", "symbol": "N_C–N_C", "level": "(+1/0)", "series": ["Capture at the levels of N_C–N_C in diamond", "Capture at the (+1/0) level of N_C in diamond, alone and with a neighbouring defect"], "method": "Every value is calculated by DFT, and not measured, in our plane-wave PAW DFT code. Each is under its method's name: the screened hybrid HSE06; DD-r²SCAN, which is r²SCAN with a share of 1/ε∞ = 0.173 of unscreened exact exchange; the middle-range hybrid HISS; or plain r²SCAN, whose gap is too narrow. The cell has 216 sites, on r²SCAN's lattice, with a shifted 2×2×2 k-mesh and smooth cutoffs centred on 480 eV (HSE06 and HISS) and 510 eV (DD-r²SCAN and r²SCAN). Each charge's start came from a search of many sites, shapes and spins in r²SCAN and HSE06, on an earlier build. HSE06 relaxed those starts. To find two states that a downhill path joins, one charge's structure is then given the other charge and relaxed. Each method relaxed both states at those spins, and followed each along the line through the minima, with closed shells kept unpolarised. Lower electronic states were searched for at both minima's structures, and not at the other points. The points take a looser SCF tolerance than the default, which moved a test's energy by under 0.2 meV. Where the carrier leaves its orbital on the defect, the difference of the two curves is extended as a straight line. Levels have Kumagai and Oba's correction (Phys. Rev. B 89, 195205), and count from that method's own band edges. Cross-sections follow Alkauskas, Yan and Van de Walle (Phys. Rev. B 90, 075202), on each method's anharmonic curves. All take HSE06's electron–phonon coupling with the bands within 26 meV of the edge, uncorrected for the cell's charge, and a point charge's Sommerfeld factor at HSE06's harmonic mean mass. That analysis is by our own code. There is no spin–orbit coupling, dispersion term, vibrational entropy or narrowing of the gap by vibrations.", "lab_check": {"result": "This kind missed most of the marks that were set before it was compared with measurements. Only its levels passed. The figures are HSE06's, mostly for Si, Ge and GaN, and no gate oxide or silicon nitride was checked.", "levels": "Passed in HSE06 and DD-r²SCAN, and missed in the other two. 55 of 57 were found, and missed by 0.13 eV on average (10% of the gap), and by up to 0.67. DD-r²SCAN's missed by 0.13, HISS's by 0.18 and r²SCAN's by 0.28. Differences within a host missed by 0.14 eV, which is 90% of their mean size, though those over 0.2 eV had the right sign in 93% of pairs. The only three in oxides (Ga₂O₃ and ZnO) were all about 0.4 eV too shallow (34 to 71% of their depth). HSE06's gaps of GaN and AlN are 8% too narrow, and the other hybrids' 5 to 16% too wide. Oxides' gaps may be further off.", "relaxation_energies": "Missed. 20 were too large by 0.17 eV on average (53% of the measured mean), as an offset and not a factor, and the other hybrids' were larger still. In GaN about 0.07 eV of that comes from how the measured ones are defined. Changes within a host were good to 28%, and those over 0.1 eV had the right sign in 96% of pairs. Ten phonon energies were 37% too low, largely as they leave out the ions beyond the cell.", "light": "Missed. All 16 energies were too low, by 0.45 eV on average (17%; DD-r²SCAN's missed by 12% and HISS's by 11%) and by up to 1.3 in ZnO, though changes over 0.2 eV within a host all had the right sign. Ten widths in GaN were within 11% on average, but their order was unreliable.", "cross_sections": "Missed badly. 30 of 44 got a value. The 16 that release under three times their relaxation energy were off by a median factor of 10, and by up to 10⁵. The other 14 were off by a median factor of about 6,000, and by up to 10¹⁰ or more, nearly all too low, as were all 7 at attractive centres.", "barriers": "Missed. The cross-sections' own had a value for only 11, which missed by 0.02 eV on average, or as much as their size. Of the 16 classical barriers on the curves, 8 were under 0.1 eV, and the rest were 0.12 to 2.3 eV. So a high barrier or a small cross-section here doesn't show that the real capture is slow."}, "known_error": "A random sample, of 69 levels of 25 defects, was repeated in HSE06 in a cell about twice as large, at one k-point. In gaps over 2 eV the levels moved by 0.3% of the gap on average, the relaxation energies by 1.5% of their mean and the barriers by 5% of theirs. In narrower gaps those were 1.3%, 7% and 27%, the last mostly in a few cases. Cross-sections typically moved under twofold, but at worst by over 10⁵ (in Ge). By the later, fuller set of those repeats, about one in nine distances between the minima, and one in seven Huang–Rhys factors, moved by 10% or more. Searching 26 crossings in all coordinates changed their barriers by about 20% of their mean, and lowered 5 by over 0.1 eV. In a small cell, VASP's HSE06 repeated 172 sums of the two relaxation energies to 0.3% of their mean in the wider gaps, and to 0.5% in the narrower. In one more it ended in another electronic state, and was 55% higher. A barrier that rests on an extended curve is rough. Searching 61 defects again, with three times the random moves, found a lower state at 7 of their 183 stable charges (4%).", "definitions": "Q is the mass-weighted distance along the straight line from the higher charge's minimum (x = 0) to the lower's (x = 1). A charge's relaxation energy is its energy at the other's structure above its own minimum. Its phonon energy is from the cell's curvature along Q about that minimum, and its Huang–Rhys factor counts the phonons in its relaxation. A barrier on the curves is the least classical energy at which the two states meet, with the carrier at its band's edge. Tunnelling or a crossing off the line can make a real activation energy far lower, and a repulsive centre's field adds to it. Marcus's is (released − λ)²/4λ, for the mean relaxation energy λ, where the two are within twofold. A capture is inverted if it releases more than the final charge's relaxation energy. Light's energies are vertical ones, between the level and that band's edge. They're given where they lie in the gap and both charges keep the carrier on the defect, and don't show that it glows. A width is at half height, for a Gaussian. It takes one vibration along the line for all those in the cell, and so is narrower than they would give wherever soft and stiff ones both take part. A cross-section is for direct capture by many phonons alone, into one final structure, and is the coefficient over √(3kT/m), with the density-of-states mass. It leaves out capture through excited or hydrogen-like states, other vibrations, Auger capture and light, so a real one can be far larger. The carrier is taken to be in its band, though many oxides trap holes by themselves. A host's atom between the sites, with an empty site beside it, has sometimes just swung aside by about 1 Å, with its bonds whole. A small v is a vacancy.", "band_gap_eV": {"HSE06": 5.3, "DD-r²SCAN": 5.59, "HISS": 6.02, "r²SCAN": 4.36}, "level_above_valence_band_eV": {"HSE06": 1.24, "DD-r²SCAN": 1.4, "HISS": 1.45, "r²SCAN": 0.87}, "distance_between_the_minima_u½Å": {"HSE06": 0.63, "DD-r²SCAN": 0.63, "HISS": 0.66, "r²SCAN": 0.6}, "longest_move_of_an_atom_Å": {"HSE06": 0.1, "DD-r²SCAN": 0.1, "HISS": 0.1, "r²SCAN": 0.09}, "states": [{"charge": 1, "net_spin_μB": 1, "structure_in_HSE06": "One N lies on a 4-fold site of C, with 3 C at 1.48 Å. One N lies on a 4-fold site of C, with 3 C at 1.48 Å. Those two atoms are 2.01 Å apart.", "relaxation_energy_eV": {"HSE06": 0.37, "DD-r²SCAN": 0.39, "HISS": 0.42, "r²SCAN": 0.34}, "phonon_energy_meV": {"HSE06": 93, "DD-r²SCAN": 94, "HISS": 95, "r²SCAN": 92}, "Huang_Rhys_factor": {"HSE06": 4.0, "DD-r²SCAN": 4.2, "HISS": 4.5, "r²SCAN": 3.7}}, {"charge": 0, "net_spin_μB": 0, "structure_in_HSE06": "One N lies 0.33 Å from a 4-fold site of C, with 3 C at 1.44 Å. One N lies 0.33 Å from a 4-fold site of C, with 3 C at 1.44 Å. Those two atoms are 2.20 Å apart.", "relaxation_energy_eV": {"HSE06": 0.51, "DD-r²SCAN": 0.53, "HISS": 0.58, "r²SCAN": 0.46}, "phonon_energy_meV": {"HSE06": 100, "DD-r²SCAN": 101, "HISS": 102, "r²SCAN": 101}, "Huang_Rhys_factor": {"HSE06": 5.1, "DD-r²SCAN": 5.3, "HISS": 5.7, "r²SCAN": 4.6}}], "electron_capture": {"reaction": "N_C–N_C(+1) + e⁻ → N_C–N_C(0)", "centre": "attractive", "energy_released_eV": {"HSE06": 4.06, "DD-r²SCAN": 4.18, "HISS": 4.57, "r²SCAN": 3.49}, "barrier_rests_on_an_extended_curve_in": "HSE06, DD-r²SCAN, HISS and r²SCAN", "barrier_on_the_curves_eV": {"HSE06": "over 2.5", "DD-r²SCAN": "over 2.5", "HISS": "over 2.5", "r²SCAN": "over 2.5"}, "Marcus's_barrier_eV": {"HSE06": "over 2.5", "DD-r²SCAN": "over 2.5", "HISS": "over 2.5", "r²SCAN": "over 2.5"}, "emitted_light_eV": {"HSE06": 3.55, "DD-r²SCAN": 3.65, "HISS": 3.98, "r²SCAN": 3.03}, "its_width_at_0_K_eV": {"HSE06": 0.6, "DD-r²SCAN": 0.61, "HISS": 0.65, "r²SCAN": 0.56}, "absorbed_light_that_frees_the_carrier_eV": {"HSE06": 4.43, "DD-r²SCAN": 4.58, "HISS": 4.99, "r²SCAN": 3.83}, "doubts_on_the_cross_section": "In HSE06 the capture releases over three times its relaxation energy, where one vibration gives far too little, and other routes usually take over. An attractive centre often captures much faster through its hydrogen-like states.", "direct_multiphonon_cross_section_at_300_K_cm²": {"HSE06": "under 1e-24", "DD-r²SCAN": "under 1e-24", "HISS": "under 1e-24", "r²SCAN": "under 1e-24"}, "in_HSE06": {"coupling_eV_per_u½Å": 0.012, "coupling_taken_at": "N_C–N_C(0)", "Sommerfeld_factor_at_300_K": 17.0}}, "hole_capture": {"reaction": "N_C–N_C(0) + h⁺ → N_C–N_C(+1)", "centre": "neutral", "energy_released_eV": {"HSE06": 1.24, "DD-r²SCAN": 1.4, "HISS": 1.45, "r²SCAN": 0.87}, "barrier_on_the_curves_eV": {"HSE06": 1.17, "DD-r²SCAN": 1.72, "HISS": 1.58, "r²SCAN": 0.41}, "Marcus's_barrier_eV": {"HSE06": 0.36, "DD-r²SCAN": 0.48, "HISS": 0.44, "r²SCAN": 0.14}, "emitted_light_eV": {"HSE06": 0.86, "DD-r²SCAN": 1.01, "HISS": 1.03, "r²SCAN": 0.53}, "its_width_at_0_K_eV": {"HSE06": 0.39, "DD-r²SCAN": 0.4, "HISS": 0.42, "r²SCAN": 0.37}, "absorbed_light_that_frees_the_carrier_eV": {"HSE06": 1.75, "DD-r²SCAN": 1.94, "HISS": 2.04, "r²SCAN": 1.33}, "doubts_on_the_cross_section": "In HSE06 the capture releases over three times its relaxation energy, where one vibration gives far too little, and other routes usually take over. The coupling along the line is very weak, as it is where symmetry forbids it, so other vibrations, or a band just past the edge, may carry the capture.", "direct_multiphonon_cross_section_at_300_K_cm²": {"HSE06": "under 1e-24", "DD-r²SCAN": "under 1e-24", "HISS": "under 1e-24", "r²SCAN": 8e-24}, "in_HSE06": {"coupling_eV_per_u½Å": 0.0, "coupling_taken_at": "N_C–N_C(+1)", "Sommerfeld_factor_at_300_K": 1.0}}, "agreement_between_methods": {"the_level_lies": {"in the gap's lower half": "HSE06, DD-r²SCAN, HISS and r²SCAN"}, "the_lower_barrier_on_the_curves_is": {"the hole's": "HSE06, DD-r²SCAN, HISS and r²SCAN"}, "the_electron's_capture_is": {"inverted": "HSE06, DD-r²SCAN, HISS and r²SCAN"}, "the_hole's_capture_is": {"inverted": "HSE06, DD-r²SCAN, HISS and r²SCAN"}, "range_of_λ_among_the_hybrids_as_percent_of_its_mean": 13}, "atoms_in_HSE06": {"orbital_that_takes_the_carrier": "By Löwdin's projections at x = 0.5 and one k-point, which can make like atoms differ, it has 38% on N2 (mostly p) and 38% on N1 (mostly p), and 2% on the half of the atoms that is furthest from the defect.", "bonds_and_near_distances_that_change_most_Å_from_+1_to_0": ["N1–N2 2.01 → 2.20", "C2–N1 1.478 → 1.443", "C3–N1 1.478 → 1.443", "C5–N1 1.478 → 1.443", "C4–N2 1.478 → 1.443", "C6–N2 1.478 → 1.443", "C1–N2 1.478 → 1.443"], "columns": "atom | place at x = 0, in Å from the defect's middle | move to x = 1, in Å | moments at x = 0 and 1, in μB", "nearest_atoms": ["N1 | -0.58 0.58 -0.58 | -0.06 0.06 -0.06 | 0.37 0.00", "N2 | 0.58 -0.58 0.58 | 0.06 -0.06 0.06 | 0.37 0.00", "C1 | -0.41 -1.36 1.36 | 0.03 0.00 0.00 | 0.01 0.00", "C2 | -1.36 -0.41 -1.36 | 0.00 0.03 0.00 | 0.01 0.00", "C3 | -1.36 1.36 0.41 | 0.00 0.00 -0.03 | 0.01 0.00", "C4 | 1.36 -1.36 -0.41 | 0.00 0.00 0.03 | 0.01 0.00", "C5 | 0.41 1.36 -1.36 | -0.03 0.00 0.00 | 0.01 0.00", "C6 | 1.36 0.41 1.36 | 0.00 -0.03 0.00 | 0.01 0.00"]}, "curves_in_HSE06": {"columns": "x | Q in u½Å | the cell's energy in eV above its own minimum, of N_C–N_C(+1) | of N_C–N_C(0). Brackets mark a point that the curve leaves out, as one charge's electrons are changing their state there or before it, and a dash one that wasn't obtained.", "points": ["-2.26 | -1.42 | 2.603 | (6.082)", "-1.71 | -1.07 | 1.423 | 4.229", "-1.17 | -0.73 | 0.623 | 2.622", "-0.60 | -0.37 | 0.153 | 1.363", "0.00 | 0.00 | 0.000 | 0.509", "0.25 | 0.16 | 0.025 | 0.281", "0.50 | 0.31 | 0.097 | 0.122", "0.75 | 0.47 | 0.215 | 0.030", "1.00 | 0.63 | 0.374 | 0.000", "1.54 | 0.96 | 0.853 | 0.131", "2.16 | 1.35 | 1.622 | 0.584", "2.82 | 1.77 | 2.675 | 1.385", "3.54 | 2.22 | 4.076 | 2.585"]}, "repeats": {"HSE06_in_96_sites_at_one_k_point": {"level_above_valence_band_eV": 1.36, "distance_u½Å": 0.59, "relaxation_energies_eV": [0.37, 0.51], "barriers_eV": {"electron": "over 2.5", "hole": 1.72}, "sum_of_that_cell's_own_two_relaxation_energies_at_those_structures_eV": {"HSE06 in our DFT code": 0.877, "HSE06 in VASP 6.6.1, at 600 eV": 0.875, "the RPA on HSE06's orbitals, in our DFT code, for which one k-point is rough, above all in a narrow gap": 0.857}}, "HSE06_in_512_sites_at_one_k_point": {"level_above_valence_band_eV": 1.22, "distance_u½Å": 0.64, "relaxation_energies_eV": [0.37, 0.51], "barriers_eV": {"electron": "over 2.5", "hole": 1.11}, "cross_sections_at_300_K_cm²": {"electron": "under 1e-24", "hole": 7.2e-22}}}, "host_crystal": {"primitive_cell_Å": ["0.0000 1.7799 -1.7799", "-1.7799 -1.7799 0.0000", "0.0000 1.7799 1.7799"], "supercell_matrix": [[-3, 0, 3], [-3, 0, -3], [-3, -6, -3]], "nearest_image_Å": 10.7, "means_over_directions_in_r²SCAN": {"optical_permittivity": 5.78, "static_permittivity": 5.78}, "masses_of_one_band_and_valley_in_HSE06": {"electron": {"density_of_states": 0.48, "harmonic_mean": 0.37}, "hole": {"density_of_states": 0.61, "harmonic_mean": 0.33}}}, "run_times": ["HSE06 relaxation and search for lower electronic states in our DFT code, 3 runs (216 atoms): 25 to 40 s each on one H100.", "HSE06 in our DFT code: both charges' relaxations, the points of both curves, and the searches for lower electronic states, 3 runs (96 to 512 atoms): 58 to 379 s each on one H100.", "HSE06 relaxation of the perfect supercell, and band edges in the primitive cell, in our DFT code (216 atoms): 11 s on one H200.", "HSE06 electron–phonon couplings with the band edges in our DFT code, 2 runs (216 to 512 atoms): 136 to 473 s each on one H100.", "DD-r²SCAN in our DFT code: both charges' relaxations, the points of both curves, and the searches for lower electronic states (216 atoms): 336 s on one H100.", "DD-r²SCAN relaxation of the perfect supercell, and band edges in the primitive cell, in our DFT code (216 atoms): 16 s on one H200.", "HISS in our DFT code: both charges' relaxations, the points of both curves, and the searches for lower electronic states (216 atoms): 256 s on one H100.", "HISS relaxation of the perfect supercell, and band edges in the primitive cell, in our DFT code (216 atoms): 32 s on one H200.", "r²SCAN in our DFT code: both charges' relaxations, the points of both curves, and the searches for lower electronic states (216 atoms): 1,340 s on 32 vCPUs (AMD EPYC 9755).", "r²SCAN relaxation of the perfect supercell, and band edges in the primitive cell, in our DFT code (216 atoms): 22 s on 32 vCPUs (AMD EPYC).", "HSE06 relaxation of the perfect supercell, and band edges in the primitive cell, in our DFT code, 2 runs (96 to 512 atoms): 12 to 18 s each on one H100.", "two points in the RPA on HSE06's orbitals in our DFT code, in the small cell, 2 runs (96 atoms): 51 to 80 s each on one H100."]}